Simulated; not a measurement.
{"formula": "K2LiPuCl6", "space_group": "P2_1/c", "property": "relaxed structure and formation energy", "method": {"name": "r²SCAN+U (U = 1 eV on Pu)", "program": "dft", "known_error": "On 18 oxides and halides of Np and Pu in our tests, each left out of the fit of its elements' energies, it missed measured formation enthalpies by 0.04 eV per atom on average, but, partly against estimated enthalpies, it put some halides 0.05 to 0.27 too low."}, "notes": ["A learned potential took the relaxation's first steps, and DFT finished it. No distortion of lower symmetry was looked for, except any that an order of spins or orbitals brings, so the crystal may be unstable against one.", "The values with spin–orbit coupling rest on a further run, with no atom moved and the spins started along c. All the others leave it out.", "The hull is built from a list of measured and predicted phases of these elements, in the same method. Most of those were relaxed by a learned potential and then loosely by DFT, which in a few left the potential's cell as it was.", "The energies of the metals with a U, and of O₂, F₂ and Cl₂, each have a shift that is fitted to measured formation enthalpies.", "The density takes Pu's mass number as 244.", "A label such as Cl1 counts that element's sites, in the structure's order.", "The formation energy is relative to bcc K, bcc Li, Pu's fitted energy and Cl₂'s fitted energy.", "Our list of phases has no other structure of this formula, so none was compared.", "The moments on plutonium are the spins alone, without the orbital moment, which opposes the spin and is usually as large or larger. The real moments on plutonium, and their order, may be quite different, or they may vanish. With five 5f electrons plutonium's real moment is about 1 μB at most, and with six it is zero, so a larger spin here doesn't mean a larger real moment.", "Plutonium has no stable isotope, so this crystal is radioactive.", "The formation energy isn't corrected for spin–orbit coupling.", "In our tests on NpO₂ and PuO₂, the gap in r²SCAN+U was 0.9 to 1.4 eV too narrow (against the measured gaps in McCleskey et al., J. Appl. Phys. 113, 013515, 2013).", "With spin–orbit coupling a gap in r²SCAN+U is usually too narrow, so it needn't be nearer the real one than the gap without.", "r²SCAN+U can choose the wrong magnetic order, or give one to a crystal that really has none."], "caution": "Some of these results are doubtful; see the notes after them.", "values": {"formation_energy_eV_per_atom": -2.3, "energy_above_hull_meV_per_atom": 34, "band_gap_eV": 2.06, "gap_is_direct": true, "least_direct_gap_eV": 2.06, "density_g_per_cm3": 3.28, "volume_Å3_per_atom": 27.41, "magnetic_order": "ferromagnetic", "kind_of_order_is_decided_in_this_method": false, "net_moment_μB_per_formula_unit": 5.0, "band_gap_with_spin_orbit_eV": 1.9, "dimensions_of_bonding": 3, "is_polar": false, "nearest_neighbours_Å": {"Li–Cl": 2.56, "Pu–Cl": 2.72, "K–Cl": 3.15}, "neighbours": {"K": "8 Cl at 3.15 to 3.57 Å [1 more Cl at 4.12 Å]", "Li": "6 Cl (2 at 2.56, 2 at 2.63 and 2 at 2.65 Å) [LiCl₆ octahedron]", "Pu": "6 Cl (4 at 2.72 and 2 at 2.74 Å) [PuCl₆ octahedron]", "Cl1": "1 Li at 2.65 Å, 1 Pu at 2.72 Å and 3 K (1 at 3.15, 1 at 3.36 and 1 at 3.56 Å)", "Cl2": "1 Li at 2.63 Å, 1 Pu at 2.72 Å and 3 K (1 at 3.17, 1 at 3.39 and 1 at 3.57 Å)", "Cl3": "1 Li at 2.56 Å, 1 Pu at 2.74 Å and 2 K at 3.15 and 3.16 Å"}, "lowest_mixture_of_other_formulas": [{"formula": "K2PuCl5", "space_group": "Pnma", "share_of_atoms": 0.8, "formation_energy_eV_per_atom": -2.403, "structure_is_from": "the Materials Project"}, {"formula": "LiCl", "space_group": "Fm-3m", "share_of_atoms": 0.2, "formation_energy_eV_per_atom": -2.059, "structure_is_from": "the Materials Project"}], "energy_above_that_mixture_meV_per_atom": 34}, "structure": {"cell": {"a": 7.141, "b": 7.484, "c": 12.448, "beta": 124.51}, "sites": [["K", "4e", 0.228, 0.0679, 0.749], ["Li", "2a", 0, 0, 0], ["Pu", "2d", 0.5, 0, 0.5], ["Cl", "4e", 0.1447, 0.2044, 0.4513], ["Cl", "4e", 0.2538, 0.6979, 0.4552], ["Cl", "4e", 0.3308, 0.0229, 0.2408]], "relaxed_in": "r²SCAN+U (U = 1 eV on Pu)", "before_relaxation": {"source": "a calculated one from the Alexandria database", "space_group": "P2_1/c", "cell": {"a": 7.233, "b": 7.554, "c": 12.569, "beta": 124.77}, "sites": [["K", "4e", 0.2324, 0.0613, 0.7502], ["Li", "2a", 0, 0, 0], ["Pu", "2d", 0.5, 0, 0.5], ["Cl", "4e", 0.1523, 0.2072, 0.4523], ["Cl", "4e", 0.2554, 0.7017, 0.4588], ["Cl", "4e", 0.3292, 0.0254, 0.2437]]}}, "notes_on_the_results": {"notes": ["Through its 6 Cl, Li shares corners with 6 Pu. Through its 6 Cl, Pu shares corners with 6 Li. That count leaves out K.", "The magnetic order is undecided, since the lowest states are too close to rank with confidence. The spins lie 7.1 Å or more apart and hardly couple, so they would be paramagnetic at all but the lowest temperatures.", "Occupations of the f shells' natural orbitals, out of 1 for each spin, with U = 1 eV on Pu: Pu, majority 1.00, 0.99 × 4, 0.07 × 2 and minority 0.04 × 3, 0.02 × 3, 0.00. These 5f orbitals are found without spin–orbit coupling, which would mix them, so the real states are combinations of them.", "The electrons with a U may settle in several states, and this is the lowest that a search found in this cell.", "The band gap is direct, at the zone-boundary point k = (0.5, 0, 0). Both edges of the gap belong to the majority spin. Here k is in the reciprocal axes of the conventional cell."]}, "run_times": {"relaxation_and_ground_state": ["The learned potential PET-OMat, first guess at the structure, which DFT may not use (20 atoms): 10 s on 4 vCPUs (Intel Xeon).", "r²SCAN+U single point, 12 runs (spin-polarised): from 33 s (40 atoms, 9 k-points, light settings) to 4.2 min (40 atoms, 36 k-points) on 16 vCPUs (Intel Xeon), summing to 20 min.", "r²SCAN+U single point, 7 runs (20 atoms, spin-polarised, light settings): from 31 s to 60 s (both of those: 12 k-points) on 4 vCPUs (Intel Xeon), summing to 5.2 min.", "r²SCAN+U search for the lowest filling of the orbitals, 2 runs (20 atoms, 4 k-points, spin-polarised, light settings): 60 s to 7.0 min each on 4 vCPUs (Intel Xeon).", "r²SCAN+U relaxation (20 atoms, 24 k-points, spin-polarised, 7 steps): 5.6 min on 16 vCPUs (Intel Xeon).", "r²SCAN+U single point with band energies, 3 runs (20 atoms, spin-polarised): from 58 s (12 k-points, bands at 16 k-points) to 2.1 min (72 k-points, bands at 49 k-points) on 16 vCPUs (Intel Xeon), summing to 4.8 min.", "r²SCAN+U+SOC single point with band energies, 2 runs (20 atoms, 12 k-points): 4.5 min (bands at 16 k-points) and 20 min (with a search for the band edges over many further k-points) on 16 vCPUs (Intel Xeon).", "Together these used 16 vCPU-hours."]}}